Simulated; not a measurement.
{"formula": "BaLa2NiO5", "space_group": "Immm", "property": "orbital make-up of the electronic states", "method": {"name": "r²SCAN+U (U = 2.4 eV on Ni), with Löwdin's projections of the states", "program": "our DFT code", "known_error": "In our tests on eleven compounds of Cr to Ni, VASP's U, which acts on other orbitals than our DFT code's, gave the d states 1 to 9 points more of the valence edge, in one made the lowest empty state another band's, and moved the d states' centre up by up to 0.4 eV and the anion's p down by up to 0.6 in the five where those were compared, while another choice of orbitals often changes a share by 10 to 60% of itself."}, "notes": ["Our DFT code projects the states on free atoms' orbitals, made orthogonal by Löwdin's method, and our own script averages over energy, so counts and shares are approximate.", "A shell's centre is the mean energy of the middle 80% of its filled states, over all its element's atoms, and its marks are the means around their 10% and 90% points. Its count includes its share of the bonds, so a formally empty shell has one too.", "What a shell has below the lowest energy that is counted, as in the 2s bands of N, O and F, is left out, so its count can be short.", "Energies are from the valence-band top, and states are counted down to −12 eV, or −17 for Ba 5p. A shell may have gaps between its marks, so its centre is a mean and needn't be a level. Weight in a distant band can pull a mark far out, and the centre too.", "The U lowers the filled states of the shell that it acts on and raises the empty ones, so these figures depend on its size.", "The shares of the highest filled and the lowest empty state are means over any states that are degenerate with them. Those within 0.3 eV can differ, since a flatter band nearby can outweigh that state.", "The rest of the states lies in shells that aren't named, such as most elements' outer s, or in no orbital, as between the atoms. Most metals' empty p shells aren't projected on, so their neighbours' counts and shares take in part of that weight.", "The empty d shell of Ba is projected on for the shares, and not for the counts.", "The d shells of Ba and La are wide enough to take in part of the neighbours' states, so their weight in the filled states can be too high.", "The f shell of La is empty in the free atom, so its count is mixed in from other states, and its weight in the filled states depends much on the projection.", "r²SCAN puts the empty f levels of La too low, so their share of the lowest empty states can be too high.", "These states are calculated without spin–orbit coupling, which would split Ba 5p.", "The remaining notes are on the crystal's structure and ground state.", "In our tests on oxides of divalent Mn or Ni, the gap in r²SCAN with a U was mostly too narrow, by up to 1.8 eV.", "r²SCAN+U can choose the wrong magnetic order, or give one to a crystal that really has none."], "values": {"filled_shells": {"Ba 5p": {"electrons_per_atom": 5.9, "centre_eV": -11.84, "lower_mark_eV": -12.0, "upper_mark_eV": -11.6}, "La 5d": {"electrons_per_atom": 1.3, "centre_eV": -2.53, "lower_mark_eV": -4.1, "upper_mark_eV": -1.3}, "La 4f": {"electrons_per_atom": 0.2, "centre_eV": -1.61, "lower_mark_eV": -3.2, "upper_mark_eV": -0.6}, "Ni 3d": {"electrons_per_atom": 8.2, "centre_eV": -2.79, "lower_mark_eV": -4.8, "upper_mark_eV": -0.6}, "O 2p": {"electrons_per_atom": 5.0, "centre_eV": -1.94, "lower_mark_eV": -3.7, "upper_mark_eV": -0.7}}, "shares_within_0.3_eV_of_the_valence_band_top_percent": {"O 2p": 65, "Ni 3d": 27, "La 5d": 2, "La 4f": 2, "Ba 5d": 1, "the rest": 4}, "shares_within_0.3_eV_of_the_conduction_band_bottom_percent": {"Ba 5d": 42, "La 5d": 39, "O 2p": 8, "La 4f": 7, "the rest": 4}, "shares_of_the_highest_filled_state_percent": {"O 2p": 68, "Ni 3d": 24, "La 5d": 2, "La 4f": 1, "Ba 5d": 1, "the rest": 4}, "shares_of_the_lowest_empty_state_percent": {"Ba 5d": 49, "La 5d": 35, "La 4f": 7, "O 2p": 6, "the rest": 4}}, "structure": {"cell": {"a": 3.888, "b": 6.038, "c": 11.851}, "sites": [["Ba", "2a", 0, 0, 0], ["La", "4j", 0.5, 0, 0.2979], ["Ni", "2c", 0.5, 0.5, 0], ["O", "2d", 0.5, 0, 0.5], ["O", "8l", 0, 0.2422, 0.3584]], "relaxed_in": "r²SCAN+U (U = 2.4 eV on Ni)", "starting_structure": "a calculated one from the Open Quantum Materials Database"}, "ground_state": {"method": "r²SCAN+U", "program": "our DFT code", "energy_above_hull_meV_per_atom": 0, "magnetic_order": "antiferromagnetic"}, "notes_on_the_results": {"notes": ["The highest energy at which Ba 5p holds most of the states is −11.48 eV, and the next band begins 5.65 eV above that."]}, "run_times": {"this_property": ["Our DFT code, r²SCAN+U single point with density of states, 2 runs (18 atoms, 100 k-points, 900-point k-mesh for the density of states, spin-polarised): 51 to 74 s each on 16 vCPUs (AMD EPYC).", "Of these, the runs added for the analysis of the shells (methods run: r²SCAN+U) used 14 vCPU-minutes.", "Of these, the runs added for the analysis of the band edges (methods run: r²SCAN+U) used 20 vCPU-minutes.", "A calculation may also rest on runs that weren't added for it."]}}